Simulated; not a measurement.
{"formula": "TiNi6Al3", "space_group": "P2_1/m", "property": "plasma frequency and Fermi velocity", "method": {"name": "r²SCAN", "program": "The DFT code and BoltzTraP2 26.3.1", "known_error": "In our tests on 28 metals, its plasma frequencies missed the measured ones by 13% in the median and were mostly too high, most of all in the magnets Fe and FeSn, at 1.7 and 2.6 times the measured."}, "notes": ["BoltzTraP2 interpolated the bands from 13500 irreducible k-points. The sums over the Fermi surface are at 300 K, without spin–orbit coupling. The plasma frequency is Drude's, unscreened. All electrons are taken to have one mean free path λ, which isn't calculated. Correlations that make electrons heavier are left out."], "values": {"plasma_frequency_eV": 2.61, "rms_fermi_velocity_1e5_m_per_s": 2.25, "resistivity_times_mean_free_path_1e-16_ohm_m2": 18.5, "lowest_plasma_frequency_eV": 1.99, "highest_plasma_frequency_eV": 2.93, "resistivity_times_mean_free_path_along_best_axis_1e-16_ohm_m2": 14.7, "resistivity_times_mean_free_path_along_worst_axis_1e-16_ohm_m2": 28.1}, "structure": {"cell": {"a": 7.477, "b": 3.816, "c": 8.269, "beta": 97.29}, "sites": [["Ti", "2e", 0.0596, 0.25, 0.3815], ["Ni", "2e", 0.1557, 0.25, 0.7122], ["Ni", "2e", 0.3694, 0.25, 0.3084], ["Ni", "2e", 0.5437, 0.25, 0.8978], ["Ni", "2e", 0.7442, 0.25, 0.487], ["Ni", "2e", 0.8447, 0.25, 0.7867], ["Ni", "2e", 0.9421, 0.25, 0.0883], ["Al", "2e", 0.2477, 0.25, 0.0224], ["Al", "2e", 0.4493, 0.25, 0.6033], ["Al", "2e", 0.6537, 0.25, 0.1907]], "relaxed_in": "r²SCAN", "starting_structure": "a calculated one from the Alexandria database"}, "ground_state": {"method": "r²SCAN", "program": "dft", "energy_above_hull_meV_per_atom": 61, "magnetic_order": "none"}, "notes_on_the_results": {"notes": ["The plasma frequency is 2.93 eV at 9° from [101], 2.82 along b and 1.99 at 3° from [10−1], with a root mean square of 2.61. On their own k-mesh, these sums have 0.60 states per eV and atom at the Fermi level.", "The resistivity times λ is 14.7 × 10⁻¹⁶ Ω m² along b, 17.1 at 11° from [101] and 28.1 at 5° from [10−1], with a harmonic mean of 18.5."]}, "run_times": {"this_property": ["r²SCAN single point with band energies, 41 runs (20 atoms, 200 k-points): from 26 s (bands at 241 k-points) to 1.7 min (bands at 320 k-points) on 16 vCPUs, summing to 46 min.", "BoltzTraP2, band interpolation and Boltzmann transport, 4 runs (20 atoms, 9 bands): from 3 s (95 irreducible k-points) to 12 s (1,752 irreducible k-points) on 4 vCPUs (Intel Xeon), summing to 24 s.", "BoltzTraP2, band interpolation and Boltzmann transport, 2 runs (20 atoms, 9 bands): 70 s (4,900 irreducible k-points) and 7.3 min (13,500 irreducible k-points) on 32 vCPUs (AMD EPYC).", "Together these used 17 vCPU-hours."]}}